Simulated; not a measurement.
{"formula": "YPd3", "space_group": "Pm-3m", "property": "relaxed structure and ground state", "method": {"name": "LDA", "program": "dft", "in_general": "The crystal is relaxed with density functional theory in a plane-wave PAW code, using LDA, the local density approximation, with spin. DFT starts from a learned potential's guess (PET-MAD or PET-OMat) where that lies near the starting structure, and from the starting structure too where the guess goes far. A few collinear magnetic orders are tried wherever a moment survives, and the relaxation keeps the starting symmetry unless such an order lowers it. All this is at 0 K, for perfectly ordered crystals, without zero-point energy, spin–orbit coupling, a Hubbard U or long-range dispersion forces.", "caveats": ["Its PAW files were made for PBE, and in tests two programs' LDA formation energies typically differed by 0.01 eV per atom, and by 0.02 in oxides."]}, "structure": {"cell": {"a": 4.016}, "sites": [["Y", "1a", 0, 0, 0], ["Pd", "3c", 0, 0.5, 0.5]], "relaxed_in": "LDA", "starting_structure": "a measured one from the Crystallography Open Database", "before_relaxation": {"space_group": "Pm-3m", "cell": {"a": 4.068}, "sites": [["Y", "1a", 0, 0, 0], ["Pd", "3c", 0, 0.5, 0.5]]}}, "values": {"volume_Å3_per_atom": 16.19, "density_g_per_cm3": 10.46, "formation_energy_eV_per_atom": -0.892, "band_gap_eV": 0.0, "magnetic_order": "none"}, "measured": ["Measured at an unlisted temperature: a = 4.068 Å (Loebich and Raub, Journal of the Less-Common Metals 30, 47, 1973; COD 1522384). The relaxed volume is 3.8% smaller."], "notes_on_the_results": {"notes": ["Relaxed YPd₃: space group Pm-3m, 4 atoms in the primitive cell, 16.19 Å³ per atom, 10.46 g/cm³", "Neighbours: Y has 12 Pd at 2.84 Å [cuboctahedron]. Pd has 4 Y at 2.84 Å and 8 Pd at 2.84 Å [cuboctahedron].", "Formation energy: −0.892 eV per atom, from hcp Y (space group P6_3/mmc) and fcc Pd (space group Fm-3m).", "Magnetism: no moments. No lower state came from starting with parallel spins.", "Band gap (LDA): none, so it is a metal. The density of states at the Fermi level, averaged over about 0.1 eV, is 0.53 per eV per atom."]}, "run_times": {"this_calculation": ["LDA single point, 4 runs (4 atoms): from 3 s (500 k-points, light settings) to 4 s (500 k-points, spin-polarised, light settings) on 4 vCPUs (AMD EPYC), summing to 15 s.", "LDA relaxation, 2 runs (4 atoms): 4 s (9×9×9 k-mesh, 4 steps) and 12 s (3,456 k-points, 5 steps) on 4 vCPUs (AMD EPYC).", "LDA single point with band energies (4 atoms, 686 k-points, bands at 140 k-points): 5 s on 4 vCPUs (AMD EPYC).", "Together these used 2.4 vCPU-minutes."]}}